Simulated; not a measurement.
{"formula": "C20H26N4O6S2", "space_group": "P-1", "property": "relaxed structure and formation energy", "method": {"name": "r²SCAN+rVV10", "program": "dft", "known_error": "On molecular and organic crystals with hydrogen in our tests, none with a Hubbard U, it put 14 formation energies 0.1 eV per atom below their measured enthalpies, and made volumes 5% too small, on average. Its competing phases and elements may have used any of our builds. Put on one zero, their energies agreed within 0.13 meV per atom in nine of ten, but about one magnetic run in fifty ended in another state."}, "notes": ["The hull is built from a list of measured and predicted phases of these elements, in the same method. Most of those were relaxed by a learned potential and then loosely by DFT, which in a few left the potential's cell as it was.", "The formation energy leaves out zero-point energy, which matters with so much hydrogen, and in our tests those of compounds rich in N–H bonds lay 0.06 to 0.19 eV per atom below their measured enthalpies.", "The cohesive energy is relative to free atoms, and not to free molecules.", "An organic compound can lie far above the hull and still keep, since its bonds change only over high barriers.", "The groups are judged by their atoms' distances, and leave out bonds to metals.", "A label such as C1 counts that element's sites, in the structure's order.", "The formation energy is relative to graphite, H₂ molecules, O₂ molecules, N₂ molecules and orthorhombic S₈.", "Our list of phases has no other structure of this formula, so none was compared.", "In a crystal of molecules, the gap in r²SCAN+rVV10 was typically 35 to 45% narrower than by G₀W₀ in our tests."], "values": {"formation_energy_eV_per_atom": -0.223, "energy_above_hull_meV_per_atom": 238, "cohesive_energy_eV_per_atom": 4.66, "band_gap_eV": 2.27, "gap_is_direct": true, "least_direct_gap_eV": 2.27, "density_g_per_cm3": 1.45, "volume_Å3_per_atom": 9.51, "magnetic_order": "none", "covalent_groups_of_non_metals_per_formula_unit": {"C2H6OS": 2, "C16H14N4O4": 1}, "dimensions_of_bonding": 0, "is_polar": false, "nearest_neighbours_Å": {"H–O": 1.0, "H–N": 1.03, "C–H": 1.08, "C–O": 1.25, "C–N": 1.29, "C–C": 1.38, "O–S": 1.52}, "neighbours": {"C1 and C6": "3 H at 1.09 Å and 1 S at 1.79 Å", "C2": "1 H at 1.09 Å, 1 N at 1.29 Å and 1 C at 1.43 Å (N–C–C 118°)", "C3": "1 O at 1.25 Å, 1 N at 1.36 Å and 1 C at 1.47 Å", "C4, C7, C9 and C10": "1 H at 1.08 Å and 2 C at 1.38 to 1.40 Å (C–C–C 119 to 121°)", "C5": "3 C (1 at 1.40, 1 at 1.42 and 1 at 1.47 Å)", "C8": "1 O at 1.34 Å and 2 C at 1.40 and 1.42 Å", "H1, H2, H3, H4, H6, H7, H8, H10, H11, H12 and H13": "1 C at 1.08 to 1.09 Å", "H5": "1 N at 1.03 Å, facing 1 O at 1.82 Å (N–H···O 162°)", "H9": "1 O at 1.00 Å, facing 1 O at 1.57 Å (O–H···O 153°)", "O1": "1 S at 1.52 Å", "O2": "1 C at 1.25 Å", "O3": "1 H at 1.00 Å and 1 C at 1.34 Å", "N1": "1 C at 1.29 Å and 1 N at 1.35 Å (C–N–N 117°)", "N2": "1 H at 1.03 Å, 1 N at 1.35 Å and 1 C at 1.36 Å (N–N–C 118°)", "S": "1 O at 1.52 Å and 2 C at 1.79 Å"}, "lowest_mixture_of_other_formulas": [{"formula": "C", "share_of_atoms": 0.339}, {"formula": "(NH4)2S", "space_group": "Fm-3m", "share_of_atoms": 0.3, "formation_energy_eV_per_atom": -0.377, "structure_is_from": "OQMD"}, {"formula": "H2O", "space_group": "R-3", "share_of_atoms": 0.241, "formation_energy_eV_per_atom": -1.067, "structure_is_from": "the Materials Project"}, {"formula": "(NH4)2CO3·H2O", "space_group": "Pnma", "share_of_atoms": 0.098, "formation_energy_eV_per_atom": -0.855, "structure_is_from": "OQMD"}, {"formula": "(NH4)2S5", "space_group": "P2_1/c", "share_of_atoms": 0.022, "formation_energy_eV_per_atom": -0.3, "structure_is_from": "the Materials Project"}], "energy_above_that_mixture_meV_per_atom": 238}, "structure": {"cell": {"a": 7.679, "b": 8.343, "c": 8.891, "alpha": 77.29, "beta": 85.46, "gamma": 84.13}, "sites": [["C", "2i", 0.0373, 0.2569, 0.434], ["C", "2i", 0.0289, 0.5656, 0.0293], ["C", "2i", 0.2015, 0.9436, 0.8856], ["C", "2i", 0.2753, 0.0683, 0.1044], ["C", "2i", 0.2786, 0.0682, 0.9467], ["C", "2i", 0.3028, 0.6292, 0.5764], ["C", "2i", 0.3609, 0.181, 0.1574], ["C", "2i", 0.369, 0.1891, 0.8408], ["C", "2i", 0.4514, 0.2975, 0.0518], ["C", "2i", 0.4548, 0.3029, 0.8951], ["H", "2i", 0.0179, 0.2297, 0.3224], ["H", "2i", 0.0249, 0.556, 0.154], ["H", "2i", 0.0678, 0.3846, 0.421], ["H", "2i", 0.1382, 0.1709, 0.4938], ["H", "2i", 0.1485, 0.7946, 0.1058], ["H", "2i", 0.205, 0.9787, 0.1872], ["H", "2i", 0.2595, 0.5058, 0.5907], ["H", "2i", 0.2927, 0.6681, 0.6864], ["H", "2i", 0.3112, 0.1022, 0.6774], ["H", "2i", 0.3599, 0.1769, 0.28], ["H", "2i", 0.4352, 0.6357, 0.5231], ["H", "2i", 0.5235, 0.3828, 0.0928], ["H", "2i", 0.5299, 0.3886, 0.8119], ["O", "2i", 0.1467, 0.6996, 0.311], ["O", "2i", 0.1966, 0.954, 0.7436], ["O", "2i", 0.3796, 0.1949, 0.6885], ["N", "2i", 0.0838, 0.6908, 0.9304], ["N", "2i", 0.1392, 0.8122, 0.988], ["S", "2i", 0.1623, 0.7738, 0.4502]], "relaxed_in": "r²SCAN+rVV10", "before_relaxation": {"source": "a measured one from the Crystallography Open Database", "space_group": "P-1", "cell": {"a": 7.974, "b": 8.513, "c": 9.022, "alpha": 78.03, "beta": 85.7, "gamma": 85.3}, "sites": [["C", "2i", 0.0242, 0.2616, 0.4424], ["C", "2i", 0.0311, 0.5654, 0.027], ["C", "2i", 0.2029, 0.9338, 0.8875], ["C", "2i", 0.2734, 0.0608, 0.103], ["C", "2i", 0.2762, 0.0595, 0.9492], ["C", "2i", 0.2997, 0.6336, 0.5665], ["C", "2i", 0.3505, 0.1748, 0.1563], ["C", "2i", 0.3586, 0.1821, 0.8469], ["C", "2i", 0.4316, 0.2921, 0.0542], ["C", "2i", 0.4365, 0.2962, 0.9019], ["H", "2i", 0.0134, 0.233, 0.3462], ["H", "2i", 0.0317, 0.563, 0.1305], ["H", "2i", 0.048, 0.3728, 0.4265], ["H", "2i", 0.1146, 0.1957, 0.4933], ["H", "2i", 0.152, 0.792, 0.081], ["H", "2i", 0.2178, 0.9822, 0.1719], ["H", "2i", 0.2641, 0.5265, 0.5783], ["H", "2i", 0.2947, 0.6632, 0.6639], ["H", "2i", 0.3241, 0.1141, 0.6766], ["H", "2i", 0.348, 0.1729, 0.2599], ["H", "2i", 0.4133, 0.6376, 0.523], ["H", "2i", 0.4839, 0.3696, 0.0897], ["H", "2i", 0.4924, 0.3759, 0.8348], ["O", "2i", 0.15, 0.6961, 0.3091], ["O", "2i", 0.1975, 0.9444, 0.7489], ["O", "2i", 0.3692, 0.1902, 0.6955], ["N", "2i", 0.0853, 0.6844, 0.9302], ["N", "2i", 0.1446, 0.8054, 0.9877], ["S", "2i", 0.1652, 0.7692, 0.4455]]}}, "measured": ["Measured at 294 K: a = 7.974 Å, b = 8.513 Å, c = 9.022 Å, α = 78.03°, β = 85.70° and γ = 85.30° (Acta Crystallographica E, 2007; COD 2213463). The relaxed volume is 7.4% smaller. In the measured cell, the relaxed fractional coordinates put every atom but H within 0.17 Å of its measured place, and every H within 0.37 Å. A measured place of H is often rough, above all where it was found with X-rays, which hardly see H and put it too near the atom that it is bonded to."], "notes_on_the_results": {"notes": ["DFT reaches this structure both by itself and after a learned potential has taken the relaxation's first steps. No distortion of lower symmetry was looked for, except any that an order of spins or orbitals brings, so the crystal may be unstable against one.", "Its volume ends 7% smaller than in the measured structure from which it began. The calculation leaves out thermal and zero-point expansion.", "The strongest bonds, judged by their lengths, form separate C₁₆H₁₄O₄N₄ and C₂H₆OS groups, and the shortest contact between those is H–O at 1.82 Å. Between atoms other than H it is O–N at 2.82 Å.", "No moments survive from a start with parallel spins.", "The band gap is direct, at the zone-boundary point k = (0, 0.5, 0.5). The conduction bands are as low at the zone-boundary point k = (0, 0.5, 0), to within 0.01 eV. Here k is in the reciprocal axes of the conventional cell."]}, "run_times": {"relaxation_and_ground_state": ["The learned potential PET-MAD, first guess at the structure, which DFT may not use (58 atoms): 45 s on 4 vCPUs (AMD EPYC).", "r²SCAN+rVV10 single point, 2 runs (58 atoms, 16 k-points, spin-polarised): 13 to 16 s each on 16 vCPUs (AMD EPYC).", "r²SCAN+rVV10 relaxation, 5 runs (58 atoms): from 20 s (12 k-points, 12 steps) to 47 s (16 k-points, 17 steps) on 16 vCPUs (AMD EPYC), summing to 2.3 min.", "r²SCAN+rVV10 single point with band energies, 3 runs (58 atoms, 3×3×3 k-mesh): from 10 s (bands at 15 k-points) to 20 s (bands at 108 k-points) on 16 vCPUs (AMD EPYC), summing to 49 s.", "Together these used 61 vCPU-minutes."]}}